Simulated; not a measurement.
{"formula": "VCrAlC", "space_group": "P-6m2", "property": "magnetic ground state among collinear orders", "method": {"name": "r²SCAN", "program": "dft", "known_error": "On metals of V to Ni other than oxides and halides in our tests, it told rightly whether a magnet has a net moment or is an antiferromagnet in 82 of 96, made strong magnets' net moments 14% too large on average, and gave moments to 13 of 22 that have no magnetic order. Its competing phases and elements may have used any of our builds. Put on one zero, their energies agreed within 0.13 meV per atom in nine of ten, but about one magnetic run in fifty ended in another state."}, "notes": ["The moments are spins alone, and a site's is that within a sphere whose radius is about 0.4 of its atom's shortest bond.", "r²SCAN puts the magnetic metals Cr, Fe and Co too low in energy beside many of their compounds, so one that has been made can seem unstable, most of all where that element is among its competing phases.", "Plain r²SCAN's moments in the antiferromagnetic metals that we tested were about right where the measured ones are large, but 1 to 2 μB too high where those are about 2 μB or less. Plain r²SCAN also gives moments, small or large, to many metals that have no magnetic order."], "caution": "Some of these results are doubtful; see the notes after them.", "values": {"magnetic_order": "antiferromagnetic", "kind_of_order_is_decided_in_this_method": true, "net_moment_μB_per_formula_unit": 0.0, "site_moments_μB": {"Cr": [1.4, -1.4], "C": [0.04, -0.04]}, "list_of_orders": [{"order": "the ground state's order (spins opposed in 2/3 of the Cr–Cr pairs at 2.87 Å, 1/3 at 4.96 Å and none at 8.73 Å)", "energy_meV_per_magnetic_atom": -84}, {"order": "spins opposed in 2/3 of the Cr–Cr pairs at 2.87 Å, 1/3 at 4.96 Å and all at 8.73 Å", "energy_meV_per_magnetic_atom": -83}, {"order": "spins opposed in 2/3 of the Cr–Cr pairs at 2.87 Å, 2/3 at 4.96 Å and all at 8.73 Å", "energy_meV_per_magnetic_atom": -71}, {"order": "spins opposed in 2/3 of the Cr–Cr pairs at 2.87 Å, 2/3 at 4.96 Å and none at 8.73 Å", "energy_meV_per_magnetic_atom": -67}, {"order": "parallel spins", "energy_meV_per_magnetic_atom": 0}]}, "structure": {"cell": {"a": 2.877, "c": 12.938}, "sites": [["V", "2g", 0, 0, 0.3335], ["Cr", "2h", "1/3", "2/3", 0.1628], ["Al", "1a", 0, 0, 0], ["Al", "1d", "1/3", "2/3", 0.5], ["C", "2i", "2/3", "1/3", 0.2467]], "relaxed_in": "r²SCAN", "starting_structure": "a calculated one from the Open Quantum Materials Database"}, "ground_state": {"method": "r²SCAN", "program": "dft", "energy_above_hull_meV_per_atom": 61}, "notes_on_the_results": {"notes": ["By their coarse meshes of k-points, the list's energies can be several meV off.", "Spins are opposed in 2/3 of the Cr–Cr pairs at 2.88 Å. The spins form (110) layers 1.4 Å apart, two up and two down.", "This is the lowest state found from 17 collinear starts. The list's distances and energies, per Cr, are from rougher runs with fewer k-points, on the structure relaxed from parallel spins. With the two compared states relaxed and with the full k-points, this state lies 91 meV per Cr below parallel spins. The list leaves out further states, from −0.8 up.", "By our own fit to the orders' energies, the couplings compete. So a non-collinear order, which this search leaves out, is likely to be lower.", "In its magnetic order, a distortion strains the crystal by up to 0.3% and shifts atoms by up to 0.01 Å, which is averaged out in the structure that is given."]}}